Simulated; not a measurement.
{"formula": "Cs2CdFe(CN)6", "space_group": "Fm-3m", "property": "relaxed structure and formation energy", "method": {"name": "r²SCAN", "program": "dft", "known_error": "On compounds other than oxides and halides in our tests, it missed measured formation enthalpies by 0.06 eV per atom and volumes by 1.6% on average. Its competing phases and elements may have used one too. Put on one zero, their energies agreed within 0.13 meV per atom in nine of ten, but about one magnetic run in fifty ended in another state."}, "notes": ["A learned potential took the relaxation's first steps, and DFT finished it. No distortion of lower symmetry was looked for, except any that an order of spins or orbitals brings, so the crystal may be unstable against one.", "The hull is built from a list of measured and predicted phases of these elements, in the same method. Most of those were relaxed by a learned potential and then loosely by DFT, which in a few left the potential's cell as it was.", "In our tests the cohesive energies of 22 transition metals missed by 0.4 eV per atom on average, and a compound carries its elements' errors in proportion.", "Our list of phases has no other structure of this formula, so none was compared.", "The gap in r²SCAN is typically 20 to 30% too narrow, by our tests."], "values": {"formation_energy_eV_per_atom": -0.192, "energy_above_hull_meV_per_atom": 12, "cohesive_energy_eV_per_atom": 5.29, "band_gap_eV": 4.71, "gap_is_direct": false, "least_direct_gap_eV": 4.73, "density_g_per_cm3": 3.19, "volume_Å3_per_atom": 19.2, "magnetic_order": "none", "dimensions_of_bonding": 3, "is_polar": false, "nearest_neighbours_Å": {"C–N": 1.17, "Fe–C": 1.87, "Cd–N": 2.31, "Cs–N": 3.8}, "neighbours": {"Cs": "12 N at 3.80 Å and 12 C at 3.87 Å", "Cd": "6 N at 2.31 Å [CdN₆ octahedron]", "Fe": "6 C at 1.87 Å [FeC₆ octahedron]", "C": "1 N at 1.17 Å, 1 Fe at 1.87 Å (N–C–Fe 180°) and 4 Cs at 3.87 Å", "N": "1 C at 1.17 Å, 1 Cd at 2.31 Å (C–N–Cd 180°) and 4 Cs at 3.80 Å"}, "lowest_mixture_of_other_formulas": [{"formula": "CsC2N3", "space_group": "P1", "share_of_atoms": 0.562, "formation_energy_eV_per_atom": -0.25, "structure_is_from": "our own calculations"}, {"formula": "C", "share_of_atoms": 0.172}, {"formula": "FeN", "space_group": "F-43m", "share_of_atoms": 0.125, "formation_energy_eV_per_atom": -0.15, "structure_is_from": "the Materials Project"}, {"formula": "Cs2CN2", "space_group": "C2/m", "share_of_atoms": 0.078, "formation_energy_eV_per_atom": -0.566, "structure_is_from": "the Materials Project"}, {"formula": "Cd", "share_of_atoms": 0.062}], "energy_above_that_mixture_meV_per_atom": 12}, "structure": {"cell": {"a": 10.711}, "sites": [["Cs", "8c", 0.25, 0.25, 0.25], ["Cd", "4a", 0, 0, 0], ["Fe", "4b", 0.5, 0.5, 0.5], ["C", "24e", 0.325, 0, 0], ["N", "24e", 0.216, 0, 0]], "relaxed_in": "r²SCAN", "before_relaxation": {"source": "a calculated one from the Materials Project", "space_group": "Fm-3m", "cell": {"a": 10.791}, "sites": [["Cs", "8c", 0.25, 0.25, 0.25], ["Cd", "4a", 0, 0, 0], ["Fe", "4b", 0.5, 0.5, 0.5], ["C", "24e", 0.3256, 0, 0], ["N", "24e", 0.2161, 0, 0]]}}, "notes_on_the_results": {"notes": ["The formation energy is relative to bcc Cs, hcp Cd, ferromagnetic bcc Fe, graphite and N₂ molecules.", "The relaxed crystal is itself among the listed phases, one from the Materials Project, and the Materials Project or the COD lists a sample in its space group.", "No moments survive from a start with parallel spins.", "The band gap is indirect, from X to a point near k = (0.44, 0, 0). The least direct gap lies at X. Here k is in the reciprocal axes of the conventional cell."]}, "run_times": {"relaxation_and_ground_state": ["r²SCAN single point (16 atoms, 3×3×3 k-mesh, spin-polarised): 10 s on 4 vCPUs (AMD EPYC).", "r²SCAN relaxation (16 atoms, 3×3×3 k-mesh, 5 steps): 10 s on 4 vCPUs (AMD EPYC).", "r²SCAN relaxation (16 atoms, 5×5×5 k-mesh, 2 steps): 7 s on 16 vCPUs (AMD EPYC).", "r²SCAN single point with band energies, 3 runs (16 atoms, 3×3×3 k-mesh): from 5 s (bands at 9 k-points) to 9 s (bands at 22 k-points) on 4 vCPUs (AMD EPYC), summing to 21 s.", "Together these used 4.6 vCPU-minutes."]}}